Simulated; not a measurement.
{"formula": "C4H5NO3", "space_group": "P2_12_12_1", "property": "orbital make-up of the electronic states", "method": {"name": "r²SCAN+rVV10, with Löwdin's projections of the states", "program": "our DFT code", "known_error": "In our tests on 61 crystals, our DFT code and VASP agreed within 0.05 eV on a centre and 1 point on a share nine times in ten, but another choice of orbitals often changes a share by 10 to 60% of itself, and typically moves a centre by 0.1 eV, or by 0.3 for an early metal's d and 0.7 for a metal's p."}, "notes": ["Our DFT code projects the states on free atoms' orbitals, made orthogonal by Löwdin's method, and our own script averages over energy, so counts and shares are approximate.", "A shell's centre is the mean energy of the middle 80% of its filled states, over all its element's atoms, and its marks are the means around their 10% and 90% points. Its count includes its share of the bonds, so a formally empty shell has one too.", "Energies are from the valence-band top, and states are counted down to −12 eV. A shell may have gaps between its marks, so its centre is a mean and needn't be a level. Weight in a distant band can pull a mark far out, and the centre too.", "The shares of the highest filled and the lowest empty state are means over any states that are degenerate with them. Those within 0.3 eV can differ, since a flatter band nearby can outweigh that state.", "The rest of the states lies in shells that aren't named, such as most elements' outer s, or in no orbital, as between the atoms.", "The remaining notes are on the crystal's structure and ground state.", "In a crystal of molecules, the gap in r²SCAN+rVV10 was typically 35 to 45% narrower than by G₀W₀ in our tests."], "caution": "Some of these results are doubtful; see the notes after them.", "values": {"filled_shells": {"C 2p": {"electrons_per_atom": 2.5, "centre_eV": -4.91, "lower_mark_eV": -9.2, "upper_mark_eV": -2.0}, "H 1s": {"electrons_per_atom": 0.6, "centre_eV": -5.17, "lower_mark_eV": -10.2, "upper_mark_eV": -2.1}, "O 2p": {"electrons_per_atom": 4.6, "centre_eV": -3.28, "lower_mark_eV": -7.6, "upper_mark_eV": -0.2}, "N 2p": {"electrons_per_atom": 3.2, "centre_eV": -6.12, "lower_mark_eV": -10.9, "upper_mark_eV": -0.2}}, "shares_within_0.3_eV_of_the_valence_band_top_percent": {"O 2p": 70, "N 2p": 17, "C 2p": 9, "H 1s": 2, "the rest": 3}, "shares_within_0.3_eV_of_the_conduction_band_bottom_percent": {"C 2p": 58, "O 2p": 31, "H 1s": 8, "the rest": 3}, "shares_of_the_highest_filled_state_percent": {"O 2p": 69, "N 2p": 17, "C 2p": 10, "H 1s": 2, "the rest": 2}, "shares_of_the_lowest_empty_state_percent": {"C 2p": 55, "O 2p": 31, "H 1s": 9, "N 2p": 1, "the rest": 4}}, "structure": {"cell": {"a": 5.36, "b": 6.984, "c": 12.285}, "sites": [["C", "4a", 0.0384, 0.1011, 0.2059], ["C", "4a", 0.1433, 0.5761, 0.4731], ["C", "4a", 0.176, 0.9593, 0.1363], ["C", "4a", 0.1831, 0.6663, 0.3636], ["H", "4a", 0.0171, 0.7766, 0.9205], ["H", "4a", 0.0169, 0.5362, 0.217], ["H", "4a", 0.1684, 0.2174, 0.2242], ["H", "4a", 0.1404, 0.3847, 0.8306], ["H", "4a", 0.1972, 0.8208, 0.3734], ["O", "4a", 0.1581, 0.8521, 0.9532], ["O", "4a", 0.1384, 0.1346, 0.6598], ["O", "4a", 0.2404, 0.4053, 0.0568], ["N", "4a", 0.0609, 0.9541, 0.0373]], "relaxed_in": "r²SCAN+rVV10", "starting_structure": "a measured one from the Crystallography Open Database"}, "ground_state": {"method": "r²SCAN+rVV10", "program": "our DFT code", "energy_above_hull_meV_per_atom": 297, "magnetic_order": "none"}, "notes_on_the_results": {"notes": ["What a shell has below the lowest energy that is counted, as in the 2s bands of N, O and F, is left out, so its count can be short. That limit may run through a band here, so the marks and centres of H 1s and N 2p may depend on it.", "The remaining notes are on the crystal's structure and ground state.", "Its volume ends 6% smaller than in the measured structure from which it began. The calculation leaves out thermal and zero-point expansion.", "Another structure of this formula, a measured one (COD 2015322) in space group P2_1/c, made of separate C₄H₅O₃N molecules whose atoms are bonded differently, lies 80 meV per atom below the crystal."]}, "run_times": {"this_property": ["Our DFT code, r²SCAN+rVV10 single point with density of states (52 atoms, 60 k-points, 440-point k-mesh for the density of states): 1.8 min on 16 vCPUs (Intel Xeon)."]}}